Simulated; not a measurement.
{"formula": "CoVAsO6", "space_group": "P-31c", "property": "relaxed structure and formation energy", "method": {"name": "r²SCAN+U (U = 2.3 eV on Co and 1 eV on V)", "program": "dft", "known_error": "On oxides and halides with a U in our tests, it missed measured formation enthalpies by 0.03 eV per atom and volumes by 1% on average. Its competing phases and elements may have used any of our builds. Put on one zero, their energies agreed within 0.13 meV per atom in nine of ten, but about one magnetic run in fifty ended in another state."}, "notes": ["A learned potential took the relaxation's first steps, and DFT finished it. No distortion of lower symmetry was looked for, except any that an order of spins or orbitals brings, so the crystal may be unstable against one.", "The hull is built from a list of measured and predicted phases of these elements, in the same method. Most of those were relaxed by a learned potential and then loosely by DFT, which in a few left the potential's cell as it was.", "The energies of the metals with a U, and of O₂, F₂ and Cl₂, each have a shift that is fitted to measured formation enthalpies.", "The formation energy is relative to Co's fitted energy, V's fitted energy, black As (not its usual form) and O₂'s fitted energy.", "Our list of phases has no other structure of this formula, so none was compared.", "In our tests on oxides, the gap in r²SCAN with a U missed measured ones by 0.5 eV on average, and was about as often too wide as too narrow.", "r²SCAN+U can choose the wrong magnetic order, or give one to a crystal that really has none."], "caution": "Some of these results are doubtful; see the notes after them.", "values": {"formation_energy_eV_per_atom": -1.711, "energy_above_hull_meV_per_atom": 72, "band_gap_eV": 1.43, "gap_is_direct": false, "least_direct_gap_eV": 1.58, "density_g_per_cm3": 5.17, "volume_Å3_per_atom": 10.03, "magnetic_order": "antiferromagnetic", "kind_of_order_is_decided_in_this_method": true, "net_moment_μB_per_formula_unit": 0.0, "dimensions_of_bonding": 3, "is_polar": false, "nearest_neighbours_Å": {"As–O": 1.83, "V–O": 1.87, "Co–O": 2.13}, "neighbours": {"Co": "6 O at 2.13 Å [CoO₆ octahedron]", "V": "6 O at 1.87 Å [VO₆ octahedron, angles 80 to 94°]", "As": "6 O at 1.83 Å [AsO₆ octahedron, angles 83 to 93°]", "O": "1 As at 1.83 Å, 1 V at 1.87 Å (As–O–V 98°) and 1 Co at 2.13 Å"}, "shortest_distances_of_other_pairs_Å": {"Co–V": 3.57}, "lowest_mixture_of_other_formulas": [{"formula": "CoAs2O6", "space_group": "P-31m", "share_of_atoms": 0.5, "formation_energy_eV_per_atom": -1.44, "structure_is_from": "the Materials Project"}, {"formula": "CoV2O6", "space_group": "C2/m", "share_of_atoms": 0.5, "formation_energy_eV_per_atom": -2.125, "structure_is_from": "the Materials Project"}], "energy_above_that_mixture_meV_per_atom": 72}, "structure": {"cell": {"a": 4.847, "c": 8.873}, "sites": [["Co", "2b", 0, 0, 0], ["V", "2c", "1/3", "2/3", 0.25], ["As", "2d", "2/3", "1/3", 0.25], ["O", "12i", 0.0071, 0.3657, 0.6365]], "relaxed_in": "r²SCAN+U (U = 2.3 eV on Co and 1 eV on V)", "before_relaxation": {"source": "a calculated one from the Alexandria database", "space_group": "P-31c", "cell": {"a": 4.919, "c": 8.998}, "sites": [["Co", "2b", 0, 0, 0], ["V", "2c", "1/3", "2/3", 0.25], ["As", "2d", "2/3", "1/3", 0.25], ["O", "12i", 0.0065, 0.3638, 0.6361]]}}, "notes_on_the_results": {"notes": ["Through its 6 O, Co shares corners with 6 V and 6 As. Through its 6 O, V shares edges with 3 As, and corners with 6 Co. Through its 6 O, As shares edges with 3 V, and corners with 6 Co.", "The CoV₂O₆ in the mixture lies 2 meV per atom below a measured form, which is in space group P-1 (COD 2002873).", "Occupations of the d shells' natural orbitals, out of 1 for each spin, with U = 2.3 eV on Co and 1 eV on V: Co, majority 1.00 × 3, 0.99 × 2 and minority 0.99 × 2, 0.10 × 2, 0.04; V, 0.38 × 2, 0.26 × 2, 0.25 in both spins.", "The electrons with a U may settle in several states, and this is the lowest that a search found in this cell.", "The band gap is indirect, from M to Γ. The least direct gap lies at Γ."]}, "run_times": {"relaxation_and_ground_state": ["The learned potential PET-OMat, first guess at the structure, which DFT may not use (18 atoms): 10 s on 4 vCPUs (AMD EPYC).", "r²SCAN+U single point, 11 runs (18 atoms): from 8 s (75 k-points, light settings) to 15 s (75 k-points, spin-polarised) on 4 vCPUs (AMD EPYC), summing to 2.1 min.", "r²SCAN+U single point, 7 runs (spin-polarised): from 11 s (18 atoms, 320 k-points) to 31 s (72 atoms, 24 k-points, light settings) on 16 vCPUs, summing to 2.3 min.", "r²SCAN+U search for the lowest filling of the orbitals, 2 runs (18 atoms, 18 k-points, spin-polarised, light settings): 10 to 81 s each on 4 vCPUs (AMD EPYC).", "r²SCAN+U relaxation (18 atoms, 75 k-points, spin-polarised, 6 steps): 14 s on 16 vCPUs (AMD EPYC).", "r²SCAN+U single point with band energies, 2 runs (18 atoms, 320 k-points, spin-polarised): 17 s (bands at 35 k-points) and 20 s (bands at 100 k-points) on 16 vCPUs (AMD EPYC).", "Together these used 66 vCPU-minutes."]}}